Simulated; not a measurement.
{"title": "SiCl₄(g) + H* → SiCl₃* + HCl(g), at a surface Ge atom on H-covered Ge(001)-2×1", "sort": "exchange with a surface group", "process": "epitaxy on Ge from the vapour, or its doping, pretreatment or contamination", "equation": "SiCl₄(g) + H* → SiCl₃* + HCl(g)", "surface": "H-covered Ge(001)-2×1: rows of dimers, eight to a cell. Each dangling bond bears H. The site is a surface Ge atom. In the equation, * marks a group on the surface.", "molecules": ["silicon tetrachloride"], "series": [{"series": "exchange with a surface group, as the reaction changes (crystal: Ge; face: (001)-2×1; cover of the other sites: H; at a surface Ge atom)", "what_changes": "the reaction", "here": "SiCl₄(g) + H* → SiCl₃* + HCl(g)"}, {"series": "exchange with a surface group, as the crystal changes (reaction: SiCl₄(g) + H* → SiCl₃* + HCl(g); face: (001)-2×1; cover of the other sites: H)", "what_changes": "the crystal", "here": "Ge, at a surface Ge atom"}, {"series": "exchange with a surface group, as the face changes (reaction: SiCl₄(g) + H* → SiCl₃* + HCl(g); crystal: Ge; cover of the other sites: H; at a surface Ge atom)", "what_changes": "the face", "here": "(001)-2×1"}, {"series": "exchange with a surface group, as the site's atoms change (reaction: SiCl₄(g) + H* → SiCl₃* + HCl(g); crystal: Ge; face: (001)-2×1; cover of the other sites: H)", "what_changes": "the site's atoms", "here": "at a surface Ge atom"}], "method": {"slab": "The slab has 7 atomic layers, and was built at the bulk's r²SCAN+rVV10 lattice constants. Its lowest two layers are held, as is the underside's ending of H. The top's reconstruction and cover were chosen, and weren't tested against others. For this record DFT relaxed all but the 64 held atoms of the slab's 160 (Ge₁₁₂H₄₈), in a periodic cell of 16.00 by 16.00 Å at 90° (2.56 nm²) that is 25 Å high.", "dft": "Plane-wave PAW DFT in our DFT code, with a cutoff of 510 eV (around which the plane waves fade out), the single k-point (0.25, 0.25), Gaussian smearing of 0.02 eV and a dipole correction. Each gas is one molecule in a box, at the same cutoff. Structures were converged on r²SCAN+rVV10's own forces, to 0.03 eV/Å unless a doubt says otherwise, by our optimiser, in which a learned potential only chooses the next point. Each energy is then a single point with a search for lower electronic states, magnetic ones included. The values in HSE06-D3(BJ), rev-vdW-DF2, RPBE and ωB97M-V are such single points on r²SCAN+rVV10's structures, and not those methods' own minima or saddles. RPBE has no dispersion term, so can put a state that dispersion binds, as it does a large adsorbed molecule, far too high.", "search": "Paths were searched with the potential PET-MAD (PET-MAD-S 1.6, learned from r²SCAN without spin), with D3(BJ) added. From 1 choice of reacting atoms it relaxed 240 poses with the bonds half made, tried to climb from 48 of them to saddles, and drove the bonds from 78 other starts, and found 0 paths. A path, or another reaction altogether, may exist.", "zero_point_terms": "They are harmonic, from the vibrations of 11 atoms at and around the reacting bonds, with all the others held. Each is for r²SCAN+rVV10's own states, and needn't suit a method whose value is between others."}, "known_errors": ["This sort of step hasn't been checked against measurements. Where 17 of our saddles' energies from the gas were set against experiments, mostly for small molecules on silicon and metals, r²SCAN+rVV10 was off by 0.38 eV on average (70% of their mean size), and too low in 16. On the same structures the error was 0.30 eV (55%) in rev-vdW-DF2, 0.28 eV (51%) in RPBE.", "In 94 random steps of this kind, a second search with two to four times the tries found a path more than 0.1 eV lower, or one with no barrier, in 6, where barriers averaged 1.0 eV. Six slower ones hadn't ended, and neither search can find a mechanism that wasn't among its routes.", "On our structures, mostly of non-metals, VASP's single points repeated 133 of r²SCAN+rVV10's barriers to 0.008 eV on average (1% of their mean size), and 159 reaction energies to 0.012 eV (1%). A finer k-mesh moved such values by under 0.01 eV on average (under 1%), and by 0.17 eV at most.", "Energies are electronic ones, extrapolated to no smearing, with no zero-point, thermal or entropy terms and no spin–orbit coupling. They hold for this slab and coverage, and the slab's size wasn't varied for this case."], "reacting_bonds": {"where_the_product's_search_began": "the two bonds swap partners", "bonds_to_form": ["Si161–Ge11", "Cl162–H159"], "bonds_to_break": ["Si161–Cl162", "Ge11–H159"]}, "outcome": "No path for this step was found, so the barrier is unknown. One search ended thus: “The search with the potential found no path.” The product is the lowest that a separate search with the potential found, relaxed by DFT.", "values": [{"quantity": "barrier", "definition": "No path was found.", "eV": null}, {"quantity": "reaction energy", "definition": "The energy of the products apart less that of the reactants apart. It's negative where the step releases energy.", "eV": {"r²SCAN+rVV10": 0.29, "HSE06-D3(BJ)": -0.01, "rev-vdW-DF2": 0.19, "RPBE": 0.69, "ωB97M-V": 0.21}, "agreement": "The slab's 4 methods with dispersion lie on both sides of zero, and span 0.30 eV, or 103% of r²SCAN+rVV10's value. RPBE, without dispersion, has the same sign as r²SCAN+rVV10.", "zero_point_term_to_add_eV": {"r²SCAN+rVV10": -0.04}}], "states": {"about": "All of these are r²SCAN+rVV10's, unless a key names another method. An atom's number is its place in the cell, and a bonded neighbour is any atom within about 1.3 times the sum of the covalent radii, which at a saddle can be a mere contact. Stiff vibrations are the harmonic ones above 1300 cm⁻¹, of the atoms around the reacting bonds alone. Bader's charges are left out where their basins were doubtful, and on a slab with covalent bonds between like atoms, where their signs can mislead. Löwdin's are on another scale, and are too positive by the electrons that their orbitals miss, as their mean shows. A slab's gap and edges are those of the whole thin slab at its k-points, surface states and underside included, so they aren't the material's own. Those points omit Γ, so they can overstate even the slab's gap, and serve only to compare states. Where a molecule has no bound empty level, its LUMO is a state of its box. The dipole is the whole cell's, and is positive where its positive end is on top.", "in_order": [{"state": "the surface before the step", "is": "a minimum", "lengths_Å": {"Ge11–H159": 1.54}, "stiff_vibrations_per_cm": [2048, 2054], "bonded_neighbours_Å": {"Ge11": "H159 1.54, Ge23 2.45, Ge27 2.45, Ge12 2.50", "H159": "Ge11 1.54"}, "loewdin_charges_e": {"Ge11": 0.1, "H159": -0.02, "mean of all atoms": 0.03}, "gap_eV": {"r²SCAN+rVV10": 1.78, "HSE06-D3(BJ)": 2.17}, "band_edges_from_the_vacuum_eV": {"r²SCAN+rVV10": {"highest_filled": -5.12, "lowest_empty": -3.34}, "HSE06-D3(BJ)": {"highest_filled": -5.29, "lowest_empty": -3.12}}, "dipole_e_Å": 0.2}, {"state": "the arriving gas", "is": "a molecule of SiCl₄", "lengths_Å": {"Si161–Cl162": 2.02}, "bonded_neighbours_Å": {"Si161": "Cl162 2.02, Cl163 2.02, Cl164 2.02, Cl165 2.02", "Cl162": "Si161 2.02"}, "loewdin_charges_e": {"Si161": 1.19, "Cl162": -0.2, "mean of all atoms": 0.08}, "homo_lumo_gap_eV": {"r²SCAN+rVV10": 7.08, "HSE06-D3(BJ)": 7.89}}, {"state": "the surface after the step", "is": "a minimum", "lengths_Å": {"Si161–Ge11": 2.37}, "stiff_vibrations_per_cm": [2059], "bonded_neighbours_Å": {"Ge11": "Si161 2.37, Ge27 2.45, Ge23 2.45, Ge12 2.50", "Si161": "Cl164 2.05, Cl163 2.06, Cl165 2.06, Ge11 2.37"}, "loewdin_charges_e": {"Ge11": -0.07, "Si161": 0.93, "mean of all atoms": 0.03}, "gap_eV": {"r²SCAN+rVV10": 1.77, "HSE06-D3(BJ)": 2.16}, "band_edges_from_the_vacuum_eV": {"r²SCAN+rVV10": {"highest_filled": -5.25, "lowest_empty": -3.48}, "HSE06-D3(BJ)": {"highest_filled": -5.43, "lowest_empty": -3.27}}, "dipole_e_Å": 0.0}, {"state": "the leaving gas", "is": "a molecule of HCl", "lengths_Å": {"Cl162–H159": 1.28}, "stiff_vibrations_per_cm": [2970], "bonded_neighbours_Å": {"H159": "Cl162 1.28", "Cl162": "H159 1.28"}, "loewdin_charges_e": {"H159": 0.28, "Cl162": -0.19, "mean of all atoms": 0.05}, "homo_lumo_gap_eV": {"r²SCAN+rVV10": 7.77, "HSE06-D3(BJ)": 8.29}}]}, "structures": {"about": "Positions in Å of the reacting groups and the atoms that hold them, with the vacuum along +z. The slab is periodic in its plane, so two bonded atoms may be printed a cell apart. The minima and saddles are r²SCAN+rVV10's.", "the surface before the step": "Ge11 8.75 8.00 15.33; Ge12 11.25 8.00 15.33; Ge23 8.12 6.00 14.07; Ge27 8.12 10.00 14.07; H159 8.22 8.00 16.77", "the surface after the step": "Ge11 8.74 8.00 15.29; Ge12 11.24 8.00 15.34; Ge23 8.11 5.98 14.05; Ge27 8.12 10.02 14.05; Si161 7.61 8.03 17.38; Cl163 6.41 6.37 17.58; Cl164 8.87 8.10 18.99; Cl165 6.35 9.65 17.49"}, "run_times": ["relaxations with the learned potential PET-MAD and D3(BJ) (160 atoms): 31 s on 8 vCPUs (AMD EPYC).", "search for the step's paths with the learned potential PET-MAD and D3(BJ), 2 runs (165 atoms): 6,479 to 23,600 s each on 16 vCPUs (AMD EPYC, Intel Xeon).", "search for the lowest product with the learned potential PET-MAD and D3(BJ) (165 atoms): 279 s on 16 vCPUs (AMD EPYC).", "r²SCAN+rVV10 relaxation in our DFT code, with the learned potential PET-MAD choosing the steps, 2 runs (160 to 163 atoms): 91 to 147 s each on 16 vCPUs (AMD EPYC).", "r²SCAN+rVV10 single point in our DFT code, with a search for lower electronic states, 2 runs (160 to 163 atoms): 205 to 372 s each on 16 vCPUs (AMD EPYC, Intel Xeon).", "r²SCAN+rVV10 relaxation of a molecule in our DFT code, with the learned potential PET-MAD choosing the steps, 2 runs (2 to 5 atoms): 13 to 43 s each on 8 vCPUs (AMD EPYC, Intel Xeon).", "r²SCAN+rVV10 single point of a molecule in our DFT code, with a search for lower electronic states, 2 runs (2 to 5 atoms): 20 to 37 s each on 8 vCPUs (AMD EPYC, Intel Xeon).", "rev-vdW-DF2 single point of a molecule in our DFT code, with a search for lower electronic states, 2 runs (2 to 5 atoms): 12 to 27 s each on 8 vCPUs (AMD EPYC, Intel Xeon).", "RPBE single point of a molecule in our DFT code, with a search for lower electronic states, 2 runs (2 to 5 atoms): 16 s each on 8 vCPUs (Intel Xeon).", "HSE06-D3(BJ) single point of a molecule in our DFT code, with a search for lower electronic states, 2 runs (2 to 5 atoms): 14 to 33 s each on 8 vCPUs (AMD EPYC, Intel Xeon).", "ωB97M-V single point of a molecule in our DFT code, with a search for lower electronic states, 2 runs (2 to 5 atoms): 69 to 73 s each on 8 vCPUs (AMD EPYC, Intel Xeon).", "rev-vdW-DF2 single point in our DFT code, with a search for lower electronic states, 2 runs (160 to 163 atoms): 126 to 164 s each on 16 vCPUs (AMD EPYC).", "RPBE single point in our DFT code, with a search for lower electronic states, 2 runs (160 to 163 atoms): 119 to 212 s each on 16 vCPUs (AMD EPYC).", "HSE06-D3(BJ) single point in our DFT code, with a search for lower electronic states, 2 runs (160 to 163 atoms): 37 to 40 s each on one H100.", "ωB97M-V single point in our DFT code, with a search for lower electronic states (160 atoms): 107 s on one H200.", "ωB97M-V single point in our DFT code, with a search for lower electronic states (163 atoms): 114 s on one H100.", "r²SCAN+rVV10 force constants by finite differences in our DFT code, 2 runs (160 to 163 atoms): 711 to 1,478 s each on 16 vCPUs (AMD EPYC).", "r²SCAN+rVV10 force constants by finite differences in our DFT code, 2 runs (2 to 5 atoms): 54 to 76 s each on 8 vCPUs (AMD EPYC, Intel Xeon)."]}